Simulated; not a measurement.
{"formula": "ZnGeN2", "space_group": "Pna2_1", "property": "relaxed structure and ground state", "method": {"name": "r²SCANh", "program": "dft", "in_general": "The crystal is relaxed with density functional theory in a plane-wave PAW code, using r²SCANh, a hybrid of r²SCAN with a tenth of exact exchange, with spin. DFT starts from a learned potential's guess (PET-MAD or PET-OMat) where that lies near the starting structure, and from the starting structure too where the guess goes far. A few collinear magnetic orders are tried wherever a moment survives, and the relaxation keeps the starting symmetry unless such an order lowers it. All this is at 0 K, for perfectly ordered crystals, without zero-point energy, spin–orbit coupling, a Hubbard U or long-range dispersion forces. Here r²SCAN relaxes each crystal first and searches its magnetic orders. r²SCANh then relaxes it again on a coarser k-mesh, and its energy is corrected to the usual mesh by the change that r²SCAN shows between the two. That leaves an error of about 2 meV per atom in an insulator, and up to 20 in a metal. Where both functionals give a crystal no moments and a gap of over 0.15 eV, and r²SCAN shows that the coarser mesh displaces its structure, that is corrected in the same way."}, "structure": {"cell": {"a": 5.435, "b": 6.415, "c": 5.173}, "sites": [["Zn", "4a", 0.0837, 0.1245, 0], ["Ge", "4a", 0.0765, 0.6255, 0.001], ["N", "4a", 0.0656, 0.6096, 0.3595], ["N", "4a", 0.0983, 0.1409, 0.3938]], "relaxed_in": "r²SCANh", "starting_structure": "a measured one from the Crystallography Open Database", "before_relaxation": {"space_group": "Pna2_1", "cell": {"a": 5.454, "b": 6.441, "c": 5.194}, "sites": [["Zn", "4a", 0.083, 0.12, 0], ["Ge", "4a", 0.083, 0.625, 0], ["N", "4a", 0.07, 0.615, 0.365], ["N", "4a", 0.095, 0.14, 0.385]]}}, "values": {"volume_Å3_per_atom": 11.27, "density_g_per_cm3": 6.12, "formation_energy_eV_per_atom": -0.354, "band_gap_eV": 3.13, "least_direct_gap_eV": 3.13, "magnetic_order": "none"}, "measured": ["Measured at an unlisted temperature: a = 5.454 Å, b = 6.441 Å and c = 5.194 Å (Wintenberger et al., Materials Research Bulletin 8, 1049, 1973; COD 1528213). The relaxed volume is 1.1% smaller. In the measured cell, the relaxed fractional coordinates put every atom within 0.06 Å of its measured place."], "notes_on_the_results": {"notes": ["Relaxed ZnGeN₂: space group Pna2_1, 16 atoms in the primitive cell, 11.27 Å³ per atom, 6.12 g/cm³", "Neighbours: Zn has 4 N (1 at 2.02 and 3 at 2.04 Å) [ZnN₄ tetrahedron, angles 107 to 114°]. Ge has 4 N (2 at 1.85 and 2 at 1.86 Å) [GeN₄ tetrahedron]. N1 has 2 Ge at 1.85 and 1.86 Å and 2 Zn at 2.02 and 2.04 Å. N2 has 2 Ge at 1.85 and 1.86 Å and 2 Zn at 2.04 Å. The shortest Zn–Ge distance is 3.12 Å, Ge–Ge 3.15 Å and Zn–Zn 3.16 Å.", "Formation energy: −0.354 eV per atom, from hcp Zn (space group P6_3/mmc), Ge (space group Fd-3m) and N₂ molecules.", "Magnetism: no moments.", "r²SCAN had relaxed the crystal to 11.35 Å³ per atom.", "Band gap (r²SCANh): 3.13 eV, direct, at Γ. On this structure r²SCAN's gap is 2.36 eV, and direct."]}, "run_times": {"this_calculation": ["r²SCAN single point, 4 runs (16 atoms): from 7 s (36 k-points) to 20 s (200 k-points) on 4 vCPUs, summing to 55 s.", "r²SCAN relaxation (16 atoms, 54 k-points, 4 steps): 25 s on 4 vCPUs (Intel Xeon Platinum 8488C).", "r²SCANh relaxation (16 atoms, 36 k-points, 5 steps): 49 s on 16 vCPUs (AMD EPYC).", "r²SCAN single point with band energies (16 atoms, 54 k-points, bands at 93 k-points): 11 s on 16 vCPUs (AMD EPYC).", "r²SCAN single point with band energies (16 atoms, 54 k-points, bands at 4 k-points): 7 s on 4 vCPUs (AMD EPYC).", "r²SCANh single point (16 atoms, 54 k-points): 12 s on 16 vCPUs (AMD EPYC).", "Together these used 25 vCPU-minutes."]}}